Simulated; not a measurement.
{"formula": "Ba4CrNb3O12", "space_group": "Im-3m", "property": "electric field gradients and quadrupole couplings", "method": {"name": "r²SCAN+U (U = 1 eV on Cr)", "program": "dft", "known_error": "In our tests on 74 crystals, none a known magnet or with a U, 83 quadrupole couplings lay typically 10% from the measured ones, but small ones can be far off, and in four salts with nearly degenerate d orbitals Fe's Mössbauer splittings were mostly 1.6 to 3 times too large."}, "notes": ["The gradients are for atoms at rest. Vzz is the tensor's principal value of largest size. A coupling is the size of eQVzz/h, for the isotope's tabulated quadrupole moment Q (Stone, IAEA, INDC(NDS)-0833, 2021). A site's number counts its element's sites in the structure's order.", "The gradients are those of the magnetic state, whose order, uneven filling of the orbitals or slight distortion can give a site a gradient or an asymmetry that the structure's symmetry forbids. Where it makes a site's atoms differ, the largest is given. An NQR line leaves out the hyperfine field of that order, which would split it.", "The remaining notes are on the crystal's structure and ground state.", "r²SCAN+U can choose the wrong magnetic order, or give one to a crystal that really has none."], "caution": "Some of these results are doubtful; see the notes after them.", "values": {"sites": {"Ba": {"Vzz_1e21_V_per_m2": -2.95, "asymmetry": 0.0, "isotope": "137Ba", "quadrupole_coupling_size_MHz": 16.8, "highest_NQR_line_MHz": 8.42}, "Cr": {"Vzz_1e21_V_per_m2": 0.0}, "Nb": {"Vzz_1e21_V_per_m2": -0.14, "asymmetry": 0.0, "Vzz_axis": "along ⟨100⟩ (towards a neighbouring O)", "isotope": "93Nb", "quadrupole_coupling_size_MHz": 1.12, "highest_NQR_line_MHz": 0.186}, "O1": {"Vzz_1e21_V_per_m2": 1.32, "asymmetry": 0.0, "isotope": "17O", "quadrupole_coupling_size_MHz": 0.819, "highest_NQR_line_MHz": 0.246}, "O2": {"Vzz_1e21_V_per_m2": 3.41, "asymmetry": 0.0, "isotope": "17O", "quadrupole_coupling_size_MHz": 2.11, "highest_NQR_line_MHz": 0.633}}}, "structure": {"cell": {"a": 8.139}, "sites": [["Ba", "8c", 0.25, 0.25, 0.25], ["Cr", "2a", 0, 0, 0], ["Nb", "6b", 0, 0.5, 0.5], ["O", "12d", 0.25, 0, 0.5], ["O", "12e", 0.2513, 0, 0]], "relaxed_in": "r²SCAN+U (U = 1 eV on Cr)", "starting_structure": "a calculated one from the Alexandria database"}, "ground_state": {"method": "r²SCAN+U", "program": "dft", "energy_above_hull_meV_per_atom": 16, "magnetic_order": "ferrimagnetic"}, "notes_on_the_results": {"notes": ["At Nb, a coarser mesh of k-points changes the gradient by 11%.", "Among the atoms of Nb, Vzz lies along 3 different directions.", "By Löwdin's projections, Nb's d orbitals hold 3.26 electrons, and dxy + dx²−y² − (dxz + dyz)/2 − dz² is +0.05, with z along the axis of Vzz. These counts move charge from anions to cations, so they compare only between sites with like neighbours, and to about 0.03 electron. A positive imbalance makes Vzz more positive, but uneven p orbitals, which aren't counted, often outweigh it.", "At Ba, O1 and O2, a coarser mesh of k-points may change the gradient by up to a quarter, or by 0.04 × 10²¹ V/m² where it is small.", "The remaining notes are on the crystal's structure and ground state.", "The lowest calculated mixture of competing phases rests on the fitted energy of Cr, with which that metal's compounds are usually off by 0.1 eV for each of its atoms, and seldom by over 0.3. Alloys and other metal-rich compounds of Cr are left out in r²SCAN+U, and one of them might lower the mixture.", "The electrons with a U may settle in several states, and this is the lowest that a search found in this cell.", "The ground state's Fermi level lies about 0.9 eV above a gap of about 1.7 eV, with 2 electrons between them for every 20 atoms.", "The crystal comes out as a metal with its U, which suits insulators: a U favours moments, and an order of charges or orbitals that would open a gap can be missed."]}, "run_times": {"this_property": ["r²SCAN+U single point with electric field gradients, 2 runs (20 atoms, spin-polarised): 19 s (7×7×7 k-mesh) and 23 s (9×9×9 k-mesh) on 16 vCPUs (AMD EPYC).", "r²SCAN+U single point (20 atoms, 7×7×7 k-mesh, spin-polarised): 23 s on 16 vCPUs (AMD EPYC).", "Together these used 17 vCPU-minutes."]}}